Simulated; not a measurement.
{"material": "Fm-3m Au(110) on R-3c GaF₃(10-14)", "family": "metals on semiconductors and insulators", "design": {"substrate": "GaF3", "film": "Au", "fit": 1}, "method": "One abrupt interface between two stoichiometric slabs in vacuum, at 0 K, with the film strained to the substrate. Indices are on the axes of each space group's standard setting. Each crystal was relaxed beforehand in r²SCAN+rVV10 in VASP. The learned potential PET-MAD ranked its faces and endings, and with D3 chose the arrangement, and but for magnetic metals and some other magnets set the film's thinning and inner displacements and each slab's far face, which DFT holds as they are. r²SCAN+rVV10 in our DFT code (PAW, 480 eV, dipole correction) relaxed up to 6 Å on each side of the interface, and the same atoms of each slab alone, for up to three pairs of endings. The values are those of the pair with the highest work of separation less the cost of its two cuts, which is the potential's less what the bare slabs gain in DFT. Band edges are those of the unstrained bulk crystals in HSE06, plus any spin–orbit shift from r²SCAN in VASP, lined up by the atoms' potentials in each slab's middle, and followed to the interface along any field there.", "check_against_measurements": {"summary": "The barriers were compared with published measurements on 249 pairs, whatever face was measured and with a pair's two barriers related by its measured gap, and were 0.45 eV off for electrons and 0.53 for holes (root mean square), with the largest misses on wide gaps. Their differences between two substrates under one metal beat predicting none, though for electrons only narrowly without the gaps of over 5 eV, but those between two metals on one substrate didn't: they were 0.44 eV off against 0.38, though 70% of those measured at 0.2 eV or more had the right sign. The works were compared with those of 62 pairs, mostly from liquid drops on ceramics or glass and then raised by 28% (the median by which the solid metals' calculated surface energies exceed their liquids' measured surface tensions), and were 0.76 J/m² too high on average, most of all on nitrides, SiC and diamond, and their differences were worse than predicting none (1.04 against 0.54 J/m²). The dipole is unchecked. Where two metals' barriers were calculated to differ by 0.65 eV or more, the measured difference was typically a third of that, so a ranking of metals is the calculation's, and may not hold in real contacts. The 25 electron barriers that were calculated at 0.6 eV or less, with 1.5 eV or more for holes, were 0.5 eV too low on average. About a fifth of the library was added after this comparison: most of its magnets, ordered alloys and semimetals, every crystal of over 24 atoms, and those with Pr, Nd or a noble gas. Eleven electron barriers with those metals, seven of them Cr's, were then 0.77 eV off, or 0.43 without Cr on BN, which was 2.2 eV too low. Three more were stopped unfinished.", "properties": {"electron barrier": {"bar": "missed, with an error in a change of substrate of 0.63 eV, against a bar of 0.40 and 1.31 for predicting no change", "least_change_taken_as_resolved": "0.65 eV"}, "hole barrier": {"bar": "missed, with an error in a change of substrate of 0.80 eV, against a bar of 0.40 and 1.71 for predicting no change", "least_change_taken_as_resolved": "0.8 eV"}}, "failed": {"a barrier's change between two metals on one substrate": "an error of 0.44 eV, against a bar of 0.40 and 0.38 for predicting no change", "work of separation": "an error in a change of 1.04 J/m², against a bar of 0.45 and 0.54 for predicting no change"}}, "known_limit": "Against measurements of liquid metals on crystals with a gap, this method's works of separation did worse than predicting no change. They are those of ideal, clean faces, and can be many times the measured ones, above all on diamond, SiC and nitrides. Our DFT code often warns that a k-mesh, which is shifted off Γ, lacks the crystal's symmetry. For 107 bulk crystals with that warning, the HSE06 gaps were within 0.1 eV of VASP's. Its effect on the slabs is untested.", "warnings": ["Nothing tests how far the two crystals would react in time, or whether this interface could be grown. Other faces, endings or oxygen contents can give very different values."], "caution": "Some of these results are doubtful; see the notes after them.", "substrate": {"formula": "GaF3", "space_group": "R-3c", "lattice_lengths_A": [4.829, 4.829, 13.186], "face": "(10-14)", "cells_in_the_ending": 1, "outer_planes_before_relaxing": "F₂, Ga₂F₂ at 0.9 Å, F₂ at 1.9 Å, F₂ at 2.6 Å", "on_the_relaxed_bare_face": "each element's outermost atom lies at a depth of 0.0 Å for F and 1.5 Å for Ga", "hse06_gap_eV": 7.76, "r2scan_rvv10_gap_without_spin_orbit_coupling_eV": 6.19, "spin_orbit_coupling_included": true, "bare_ionisation_energy_eV": 13.69, "bare_electron_affinity_eV": 5.93}, "film": {"formula": "Au", "space_group": "Fm-3m", "lattice_lengths_A": [4.112, 4.112, 4.112], "face": "(110)", "cells_in_the_ending": 1, "outer_planes_before_relaxing": "Au, Au at 1.5 Å, Au at 2.9 Å", "note": "The lattice lengths are the unstrained crystal's, and the bare levels the strained film's.", "bare_work_function_eV": 5.07}, "fit": "3 cells of Au(110) on 1 of GaF₃(10-14), with [1-1-2] along [1-210], in 34.3 Å² and 80 atoms; the film is strained by −0.3% and −4.1% in the plane and +3.8% along its normal", "values": {"electron_barrier_eV": 1.9, "hole_barrier_eV": 5.86, "work_of_separation_J_per_m2": 0.62, "shortest_distance_across_A": 2.42, "interface_dipole_eV": -2.76}, "standard_errors": {}, "definitions": {"electron_barrier_eV": "The substrate's conduction edge less the Fermi level.", "hole_barrier_eV": "The Fermi level less the substrate's valence edge.", "work_of_separation_J_per_m2": "The energy to part the interface into two relaxed slabs, with the film still strained.", "shortest_distance_across_A": "The shortest distance between an atom of the substrate and one of the film.", "interface_dipole_eV": "How far joining raises the film's levels against the substrate's, from where a common vacuum level puts them."}, "search": ["the learned potential PET-MAD, with D3's dispersion, relaxed 32 placings, and has a work of separation of 0.66 J/m² for this one", "GaF₃ ends, before relaxing and in one cell of its face, in F₂, Ga₂F₂ at 0.9 Å, F₂ at 1.9 Å, F₂ at 2.6 Å"], "other_endings": [], "bonding": "shortest distance across 2.42 Å (Au–F, the film's atom first); contacts within 1.17 times their covalent radii and 0.7 Å of both atoms' shortest: Au–Ga 2.9 per nm² at 2.63 Å", "structure": {"cell_A": [[4.829, 0.0, 0.0], [0.0, 7.1, 0.0], [0.0, 0.0, 44.8]], "symbols": "F F Ga Ga F F F F F F Ga Ga F F F F F F Ga Ga F F F F F F Ga Ga F F F F F F Ga Ga F F F F F F Ga Ga F F F F F F Ga Ga F F F F Au Au Au Au Au Au Au Au Au Au Au Au Au Au Au Au Au Au Au Au Au Au Au Au", "substrate_atoms": 56, "positions_from_the_learned_potential_A": [[0.88, 5.49, 6.97], [3.91, 1.96, 7.01], [4.78, 1.6, 8.46], [0.05, 5.15, 8.45], [0.67, 3.36, 8.56], [4.18, 6.91, 8.56], [3.3, 4.6, 9.3], [1.54, 1.05, 9.3], [3.9, 1.95, 10.08], [0.94, 5.5, 10.07], [2.44, 4.88, 10.99], [2.39, 1.33, 10.99], [3.06, 6.67, 11.02], [1.77, 3.12, 11.02], [0.86, 0.76, 11.92], [3.97, 4.31, 11.92], [1.54, 5.19, 12.64], [3.29, 1.64, 12.64], [0.0, 1.06, 13.58], [0.0, 4.61, 13.58], [0.66, 2.84, 13.58], [4.17, 6.39, 13.58], [3.29, 4.03, 14.52], [1.54, 0.48, 14.52], [3.95, 1.38, 15.23], [0.88, 4.93, 15.23], [2.41, 4.35, 16.17], [2.41, 0.8, 16.17], [3.07, 6.12, 16.17], [1.76, 2.57, 16.17], [0.88, 0.22, 17.11], [3.95, 3.77, 17.11], [1.54, 4.66, 17.82], [3.29, 1.11, 17.82], [0.0, 0.53, 18.76], [-0.0, 4.08, 18.76], [0.66, 2.31, 18.76], [4.17, 5.86, 18.76], [3.29, 3.49, 19.72], [1.55, 7.05, 19.71], [4.0, 0.84, 20.46], [0.83, 4.38, 20.47], [2.38, 3.81, 21.31], [2.45, 0.27, 21.31], [3.07, 5.57, 21.38], [1.75, 2.02, 21.39], [0.94, 6.72, 22.26], [3.88, 3.17, 22.29], [1.57, 4.1, 23.1], [3.26, 0.56, 23.08], [0.04, 7.08, 23.81], [4.79, 3.56, 23.83], [0.64, 1.78, 23.89], [4.13, 5.33, 23.84], [4.06, 3.29, 25.42], [0.9, 6.71, 25.32], [3.32, 2.41, 37.83], [0.9, 2.41, 36.45], [3.31, 2.41, 34.86], [0.9, 2.41, 33.36], [3.31, 2.41, 31.84], [0.89, 2.41, 30.34], [3.31, 2.4, 28.76], [0.92, 2.4, 27.38], [0.1, 4.77, 37.83], [2.51, 4.78, 36.45], [0.09, 4.78, 34.86], [2.51, 4.78, 33.36], [0.1, 4.78, 31.84], [2.51, 4.77, 30.33], [0.09, 4.77, 28.75], [2.5, 4.77, 27.36], [1.71, 0.04, 37.83], [4.12, 0.04, 36.45], [1.7, 0.05, 34.86], [4.12, 0.05, 33.36], [1.71, 0.04, 31.84], [4.13, 0.04, 30.34], [1.7, 0.03, 28.75], [4.09, 0.04, 27.38]], "relaxed_positions_A": [[0.88, 5.49, 6.97], [3.91, 1.96, 7.01], [4.78, 1.6, 8.46], [0.05, 5.15, 8.45], [0.67, 3.36, 8.56], [4.18, 6.91, 8.56], [3.3, 4.6, 9.3], [1.54, 1.05, 9.3], [3.9, 1.95, 10.08], [0.94, 5.5, 10.07], [2.44, 4.88, 10.99], [2.39, 1.33, 10.99], [3.06, 6.67, 11.02], [1.77, 3.12, 11.02], [0.86, 0.76, 11.92], [3.97, 4.31, 11.92], [1.54, 5.19, 12.64], [3.29, 1.64, 12.64], [0.0, 1.06, 13.58], [0.0, 4.61, 13.58], [0.66, 2.84, 13.58], [4.17, 6.39, 13.58], [3.29, 4.03, 14.52], [1.54, 0.48, 14.52], [3.95, 1.38, 15.23], [0.88, 4.93, 15.23], [2.41, 4.35, 16.17], [2.41, 0.8, 16.17], [3.07, 6.12, 16.17], [1.76, 2.57, 16.17], [0.88, 0.22, 17.11], [3.95, 3.77, 17.11], [1.54, 4.66, 17.82], [3.29, 1.11, 17.82], [0.0, 0.53, 18.76], [0.0, 4.08, 18.76], [0.66, 2.31, 18.76], [4.17, 5.86, 18.76], [3.27, 3.52, 19.66], [1.52, 7.07, 19.73], [3.94, 0.84, 20.4], [0.86, 4.4, 20.4], [2.39, 3.81, 21.3], [2.44, 0.26, 21.38], [3.06, 5.57, 21.36], [1.77, 2.04, 21.35], [0.9, 6.79, 22.29], [3.96, 3.19, 22.14], [1.55, 4.08, 23.0], [3.39, 0.55, 23.01], [0.1, 7.06, 24.01], [4.78, 3.47, 23.76], [0.78, 1.78, 23.9], [4.25, 5.25, 23.95], [3.47, 2.99, 24.89], [1.63, 6.44, 24.8], [3.23, 2.61, 36.96], [0.81, 2.61, 35.59], [3.23, 2.62, 33.99], [0.81, 2.62, 32.5], [3.23, 2.62, 30.99], [0.81, 2.63, 29.53], [3.24, 2.63, 28.0], [0.84, 2.64, 26.62], [0.01, 4.98, 36.96], [2.42, 4.98, 35.59], [0.01, 4.98, 33.99], [2.42, 4.98, 32.5], [0.01, 5.0, 30.97], [2.43, 5.0, 29.48], [0.02, 5.02, 27.93], [2.45, 4.97, 26.54], [1.62, 0.24, 36.96], [4.03, 0.24, 35.59], [1.62, 0.25, 33.99], [4.03, 0.25, 32.5], [1.62, 0.25, 30.97], [4.04, 0.25, 29.48], [1.65, 0.26, 27.94], [4.07, 0.29, 26.47]], "largest_force_eV_per_A": 0.055}, "notes_on_the_results": {"warnings": ["The calculated cell of GaF₃ differs in shape from its measured one by over 5%, so the fit and the strains may not be the real crystal's."]}, "run_times": ["structure search with the learned potential PET-MAD and D3 (80 atoms): 191 s on 16 vCPUs (AMD EPYC).", "r²SCAN+rVV10 potentials and edges of a bulk crystal in our DFT code (8 atoms): 7 s on 16 vCPUs (AMD EPYC).", "HSE06 band edges of a bulk crystal in our DFT code (8 atoms): 15 s on 16 vCPUs (Intel Xeon).", "r²SCAN+rVV10 relaxation of a slab in our DFT code, 4 runs (24 to 80 atoms): 23 to 385 s each on 16 vCPUs (AMD EPYC).", "r²SCAN+rVV10 single point of a slab in our DFT code, 3 runs (24 to 80 atoms): 32 to 236 s each on 16 vCPUs (AMD EPYC, Intel Xeon)."]}